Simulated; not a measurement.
{"formula": "Y2Ag2SeS3", "space_group": "Cm", "property": "elastic stiffness", "method": {"name": "r²SCAN, from the stresses under strains of about 1% with the atoms relaxed, at 0 K", "program": "dft", "known_error": "In our tests of r²SCAN on semiconductors and insulators without moments, the bulk modulus was typically 6% from the measured one (167 crystals), and the shear modulus 4%, mostly too high (57)."}, "notes": ["The constants are the independent ones, in Voigt's notation, with x along a and y in the plane of a and b.", "The first three moduli are a polycrystal's, as Hill's means of Reuss's and Voigt's bounds, and they give the sound speeds and the Debye temperature. The hydrostatic bulk modulus is a single crystal's, in the limit of zero pressure. The minimum conductivity is Cahill's estimate of what vibrations alone would carry in the same solid fully disordered, at high temperature, and isn't the crystal's.", "An elastically stable crystal can still have unstable vibrations.", "The remaining notes are on the crystal's structure and ground state.", "r²SCAN puts Cu's and Ag's filled d levels too high, so such a compound's gap is typically 0.6 to 1.1 eV too narrow, and can close."], "values": {"bulk_modulus_GPa": 67.9, "shear_modulus_GPa": 31.3, "young_modulus_GPa": 81.5, "poisson_ratio": 0.3, "elastically_stable": true, "elastic_constants_GPa": {"C11": 126, "C12": 35.3, "C13": 50.7, "C22": 127, "C23": 46.5, "C33": 95.7, "C44": 30.4, "C55": 32.3, "C66": 25.7, "C15": -1.1, "C25": -1.4, "C35": -1.1, "C46": -1.1}, "density_g_per_cm3": 5.23, "hydrostatic_bulk_modulus_GPa": 67.7, "bulk_modulus_bounds_GPa": [67.7, 68.1], "shear_modulus_bounds_GPa": [30.7, 32.0], "universal_anisotropy_index": 0.23, "bulk_over_shear_modulus": 2.17, "young_moduli_along_x_y_z_GPa": [97.6, 103, 66.3], "linear_compressibilities_along_x_y_z_per_TPa": [4.28, 4.51, 6.0], "longitudinal_sound_speed_km_per_s": 4.58, "transverse_sound_speed_km_per_s": 2.45, "mean_sound_speed_km_per_s": 2.73, "debye_temperature_K": 288, "minimum_lattice_thermal_conductivity_W_per_m_K": 0.66}, "structure": {"cell": {"a": 9.465, "b": 9.226, "c": 4.135, "beta": 90.85}, "sites": [["Ag", "4b", 0, 0.2493, 0], ["Y", "2a", 0.2401, 0, 0.7917], ["Y", "2a", 0.7544, 0, 0.2519], ["Se", "2a", 0.4501, 0, 0.3001], ["S", "2a", 0.0468, 0, 0.2802], ["S", "4b", 0.2482, 0.3004, 0.7555]], "relaxed_in": "r²SCAN", "starting_structure": "a calculated one from the Open Quantum Materials Database"}, "ground_state": {"method": "r²SCAN", "program": "dft", "energy_above_hull_meV_per_atom": 27, "magnetic_order": "none"}, "run_times": {"this_property": ["r²SCAN relaxation in a fixed cell for the elastic constants, 9 runs (8 atoms, 120 k-points): from 12 s to 27 s (both of those: 4 steps) on 16 vCPUs, summing to 2.5 min."]}}